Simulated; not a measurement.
{"formula": "AgAu2Al2", "space_group": "P4/mbm", "property": "relaxed structure and formation energy", "method": {"name": "r²SCAN", "program": "our DFT code", "known_error": "On alloys and other crystals with few anions or none in our tests, it missed measured formation enthalpies by 0.05 eV per atom and volumes by 1.5% on average. Its competing phases and elements may have used any of our builds. Put on one zero, their energies agreed within 0.13 meV per atom in nine of ten, but about one magnetic run in fifty ended in another state."}, "notes": ["A learned potential took the relaxation's first steps, and DFT finished it. No distortion of lower symmetry was looked for, except any that an order of spins or orbitals brings, so the crystal may be unstable against one.", "The values with spin–orbit coupling rest on a further run, with no atom moved. All the others leave it out. In our tests on six compounds, our DFT code and VASP differed by 0.01 eV per atom on average in the coupling's effect on the formation energy.", "The hull is built from a list of measured and predicted phases of these elements, in the same method. Most of those were relaxed by a learned potential and then loosely by DFT, which in a few left the potential's cell as it was.", "In our tests the cohesive energies of 22 transition metals missed by 0.4 eV per atom on average, and a compound carries its elements' errors in proportion.", "The states at the Fermi level are averaged over about 0.1 eV.", "The formation energy is relative to fcc Ag, fcc Au and fcc Al.", "Our list of phases has no other structure of this formula, so none was compared."], "structure": {"cell": {"a": 7.438, "c": 3.065}, "sites": [["Ag", "2a", 0, 0, 0], ["Au", "4g", 0.1407, 0.6407, 0], ["Al", "4h", 0.3413, 0.8413, 0.5]], "relaxed_in": "r²SCAN", "before_relaxation": {"source": "a calculated one from the Alexandria database", "space_group": "P4/mbm", "cell": {"a": 7.541, "c": 3.056}, "sites": [["Ag", "2a", 0, 0, 0], ["Au", "4g", 0.1386, 0.6386, 0], ["Al", "4h", 0.3386, 0.8386, 0.5]]}}, "values": {"formation_energy_eV_per_atom": -0.219, "energy_above_hull_meV_per_atom": 112, "cohesive_energy_eV_per_atom": 3.6, "band_gap_eV": 0.0, "states_at_fermi_level_per_eV_per_atom": 0.28, "unenhanced_sommerfeld_coefficient_mJ_per_K2_per_mol_of_atoms": 0.65, "density_g_per_cm3": 10.89, "volume_Å3_per_atom": 16.96, "magnetic_order": "none", "formation_energy_with_spin_orbit_eV_per_atom": -0.242, "band_gap_with_spin_orbit_eV": 0.0, "states_at_fermi_level_with_spin_orbit_per_eV_per_atom": 0.28, "dimensions_of_bonding": 3, "is_polar": false, "nearest_neighbours_Å": {"Au–Al": 2.61, "Ag–Au": 2.87}, "neighbours": {"Ag": "4 Au at 2.87 Å, 2 Ag at 3.06 Å and 8 Al at 3.19 Å", "Au": "6 Al (2 at 2.61 and 4 at 2.71 Å), 2 Ag at 2.87 Å and 3 Au (1 at 2.96 and 2 at 3.06 Å)", "Al": "6 Au (2 at 2.61 and 4 at 2.71 Å), 2 Al at 3.06 Å and 4 Ag at 3.19 Å"}, "lowest_mixture_of_other_formulas": [{"formula": "AuAl2", "space_group": "Fm-3m", "share_of_atoms": 0.44, "formation_energy_eV_per_atom": -0.483, "structure_is_from": "the Materials Project"}, {"formula": "Au7Al4", "space_group": "P2_1/m", "share_of_atoms": 0.293, "formation_energy_eV_per_atom": -0.349, "structure_is_from": "our own calculations"}, {"formula": "Ag3Au", "space_group": "Pm-3m", "share_of_atoms": 0.267, "formation_energy_eV_per_atom": -0.059, "structure_is_from": "the Materials Project"}], "energy_above_that_mixture_meV_per_atom": 112}, "notes_on_the_results": {"notes": ["No lower state came from starting with parallel spins."]}, "run_times": {"relaxation_and_ground_state": ["The learned potential PET-MAD, first guess at the structure, which DFT may not use (10 atoms): 11 s on 4 vCPUs (AMD EPYC).", "Our DFT code, r²SCAN single point, 5 runs (10 atoms): from 11 s (192 k-points, light settings) to 21 s (500 k-points) on 4 vCPUs (Intel Xeon), summing to 79 s.", "Our DFT code, r²SCAN relaxation (10 atoms, 216 k-points, 6 steps): 23 s on 4 vCPUs (Intel Xeon).", "Our DFT code, r²SCAN relaxation (10 atoms, 500 k-points, 7 steps): 12 s on 16 vCPUs (Intel Xeon).", "Our DFT code, r²SCAN single point with band energies (10 atoms, 252 k-points, bands at 150 k-points): 9 s on 16 vCPUs (Intel Xeon).", "Our DFT code, r²SCAN single point with density of states (10 atoms, 108 k-points, 864-point k-mesh for the density of states): 19 s on 4 vCPUs (Intel Xeon).", "Our DFT code, r²SCAN+SOC single point with density of states (10 atoms, 108 k-points, 864-point k-mesh for the density of states): 35 s on 16 vCPUs (Intel Xeon).", "Together these used 24 vCPU-minutes."]}}